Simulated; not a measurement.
{"formula": "SrCuInS3", "space_group": "P2_1/m", "property": "point defect", "of": {"defect": "N on S's site", "site": ["S", "2e", 0.56, 0.25, 0.8422]}, "method": {"name": "HSE06 supercell at one k-point, with the atoms held where r²SCAN left them after a search in PBEsol, and corrected for its size", "program": "VASP 6.6.1, with our DFT code for the band gap and the permittivities, and pydefect 0.10.1 for the correction"}, "notes": ["Charges from +1 to −1 were calculated, in a supercell of 48 atoms whose images lie 10.2 Å apart. There, at one mean-value k-point, away from Γ, VASP relaxed twelve defect structures with PBEsol, and then, with r²SCAN, the best at each charge that the defect held. A relaxation stops, often at its first step in the second functional, once it is predicted to gain under 4 meV more in the first or 8 meV in the second, and that gain is counted. One that runs out of steps may have up to 50 meV left. The size correction (after Kumagai and Oba) uses a static permittivity of 12 to 21 by axis. Of three sites it is on the one that is lowest at a charge of −1, by 0.35 and 0.82 eV in PBEsol. Its other charges were started only there, and on another site its levels may differ.", "Only the nearest neighbours are listed, so longer bonds may be left out.", "The remaining notes are on the crystal's structure and ground state.", "r²SCAN puts Cu's and Ag's filled d levels too high, so such a compound's gap is typically 0.6 to 1.1 eV too narrow, and can close."], "caution": "Some of these results are doubtful; see the notes after them.", "values": {"host_band_gap_eV": 1.67, "stable_charges": [0, -1], "further_charges_may_be_stable": true, "transition_levels": [{"charges": "0/-1", "above_valence_band_eV": null, "below_conduction_band_eV": null}]}, "structure": {"cell": {"a": 8.117, "b": 3.914, "c": 8.478, "beta": 104.28}, "sites": [["Sr", "2e", 0.1881, 0.25, 0.2435], ["Cu", "2e", 0.0696, 0.25, 0.5795], ["In", "2e", 0.667, 0.25, 0.1561], ["S", "2e", 0.1117, 0.25, 0.8631], ["S", "2e", 0.56, 0.25, 0.8422], ["S", "2e", 0.7754, 0.25, 0.4702]], "relaxed_in": "r²SCAN", "starting_structure": "a calculated one from the Open Quantum Materials Database"}, "ground_state": {"method": "r²SCAN", "program": "our DFT code", "energy_above_hull_meV_per_atom": 48, "magnetic_order": "none"}, "notes_on_the_results": {"notes": ["VASP then ran HSE06 on two of the defect's structures and on the perfect cell, with the atoms held. Those are the states that were stable in r²SCAN or might become so, and the hybrid hasn't tested any other charge. The valence-band top is the perfect cell's highest level, moved by r²SCAN's step from its k-point to the true top, and the gap of 1.7 eV is HSE06's by our DFT code.", "As the Fermi level rises through the gap, the defect's charge goes from 0 to −1. (0/−1) isn't settled: at a charge of 0, the search for a trapped hole found only one that has at most a quarter of its orbital on any one atom, and whose depth this method can't give. It isn't known whether the defect can turn positive.", "Counting from the valence-band top, the study from r²SCAN's energies, in the same gap, has (0/−1) not settled.", "At a charge of −1, it has 3 In at 2.23 Å and 2 Sr at 2.91 to 2.95 Å, where S had 3 In at 2.59 to 2.69 Å and 2 Sr at 3.05 Å.", "In HSE06 some of the charge is in a band at a charge of 0, so that state is left out.", "These further numbers aren't settled. A state at a charge of 0 isn't counted, since some of the charge is in a band. If it is counted, then by HSE06's own states, at 0 and −1, (0/−1) lies 0.04 eV above the valence-band top. The energy of a hole in a wide orbital depends on the cell. At its one k-point, the perfect crystal's highest filled level lies 0.25 eV below the valence-band top, and the hole gains up to 0.13 eV by exchange with itself."], "on_the_method": {"known_error": "Only two deep acceptors' levels were checked, which were 0.06 and 0.13 eV deeper than measured."}}, "run_times": {"this_property": ["Our DFT code, r²SCAN single point (12 atoms, 36 k-points): 11 s on 4 vCPUs (Intel Xeon).", "Our DFT code, HSE06 single point with band energies (12 atoms, 70 k-points, bands at 1 k-point): 97 s on 16 vCPUs (AMD EPYC).", "Our DFT code, r²SCAN single point with band energies (12 atoms, 72 k-points, bands at 4 k-points): 20 s on 4 vCPUs (Intel Xeon).", "Our DFT code, r²SCAN DFPT Γ-point phonons, permittivity and Born charges with their ground state (12 atoms, 80 k-points, further k-points of its own for the field's response): 91 s on 16 vCPUs (Intel Xeon).", "pydefect, finite-size charge corrections, 16 runs: 2 to 3 s each on 4 vCPUs (Intel Xeon), summing to 36 s.", "Its runs, timed or not, include those on the perfect crystal, and the semilocal search for the defect's structures."]}}